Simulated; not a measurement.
{"formula": "MgV2O5", "space_group": "Cmcm", "property": "refractive index and optical absorption", "method": {"name": "r²SCAN+U by independent particles, moved to HSE06's gap, without excitons, local fields, phonons or spin–orbit coupling", "program": "dft", "known_error": "We have no test on magnets, and in our tests on 54 other crystals with direct gaps over 1.2 eV, it missed the refractive index measured below the gap by 3% on average."}, "notes": ["In a magnet one shift for all transitions is crude, and those within an ion's own shell, which colour many such crystals, are missing. Its magnetic order, with its orbitals, has less symmetry than the given structure, and so adds to any difference between polarisations. Domains, or warmth, would average that part out.", "The onsets share the error of HSE06's gap. In our tests on seven magnetic oxides of Ti or V, HSE06's gap was 0.9 to 2.2 eV wider than the measured one.", "The remaining notes are on the crystal's structure and ground state.", "r²SCAN+U can choose the wrong magnetic order, or give one to a crystal that really has none.", "A U can give moments to a compound with one d electron that really has none, as it does the metal SrVO₃, and VO₂, whose ions really pair."], "caution": "Some of these results are doubtful; see the notes after them.", "structure": {"cell": {"a": 3.672, "b": 9.989, "c": 11.024}, "sites": [["Mg", "4c", 0, 0.1111, 0.25], ["V", "8f", 0, 0.1999, 0.5972], ["O", "4c", 0, 0.6981, 0.25], ["O", "8f", 0, 0.041, 0.6274], ["O", "8f", 0, 0.2361, 0.0779]], "relaxed_in": "r²SCAN+U (U = 1 eV on V)", "starting_structure": "a calculated one from the Materials Project"}, "values": {"refractive_index_at_long_wavelengths": 1.9, "electronic_permittivity": 3.63, "refractive_index_at_589_nm": 1.95, "refractive_index_at_589_nm_by_polarisation": {"along a": 1.86, "along b": 2.07, "along c": 1.89}, "birefringence_at_long_wavelengths": 0.203, "birefringence_at_589_nm": 0.212, "abbe_number": 31, "onset_of_direct_absorption_at_1_per_μm_eV": 3.94, "onset_above_band_gap_eV": 0.11, "onset_of_direct_absorption_at_10_per_μm_eV": 6.13, "direct_absorption_at_589_nm_per_μm": 0, "efficiency_of_an_ideal_solar_cell_0.5_μm_thick_by_direct_absorption_percent": 0.1}, "ground_state": {"method": "r²SCAN+U", "program": "dft", "energy_above_hull_meV_per_atom": 20, "magnetic_order": "antiferromagnetic"}, "notes_on_the_results": {"notes": ["Every transition is moved up by 1.58 eV, which makes the least direct gap 3.87 eV, as in HSE06. The band gap in HSE06 is 3.83 eV, and without phonons nothing is absorbed between the two.", "The transition across r²SCAN+U's least direct gap is forbidden or nearly so: its Kane energy 2|p|²/m is under 0.01 eV. No transition at that point up to 3.0 eV higher has a mean Kane energy of 1 eV.", "Some polarisation reaches 1 per μm at 3.92 eV, and at 4.04 eV all of them do, a spread of 0.12 eV. By axis, it is first reached at 4.02 eV along a, 3.99 eV along b and 3.92 eV along c.", "Up to 11 eV, the mean ε₂, smoothed, has peaks of 0.65 at 4.2 eV, 0.59 at 5.3 eV, 6.0 at 7.5 eV and 6.2 at 9.1 eV.", "The order of its spins splits polarisations that the given structure makes alike, so the spread of the onsets is unsure, and the birefringence may owe something to that order."]}, "run_times": {"this_property": ["HSE06 single point with band energies (32 atoms, 24 k-points, bands at 3 k-points, spin-polarised): 4.4 min on 16 vCPUs (AMD EPYC).", "r²SCAN+U single point with independent-particle optics, 2 runs (32 atoms, 96 k-points, spin-polarised): 39 s (1 k-point for the optics, 85 empty bands) and 72 min (130 empty bands) on 16 vCPUs.", "Together these used 21 vCPU-hours."]}}